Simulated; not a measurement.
{"formula": "Y2NiIr3Ge4", "space_group": "P-4m2", "property": "relaxed structure and formation energy", "method": {"name": "r²SCAN", "program": "dft", "known_error": "On magnetic metals in our tests, it missed measured formation enthalpies by 0.08 eV per atom and volumes by 2% on average. Its competing phases and elements may have used any of our builds. Put on one zero, their energies agreed within 0.13 meV per atom in nine of ten, but about one magnetic run in fifty ended in another state."}, "notes": ["A learned potential took the relaxation's first steps, and DFT finished it. No distortion of lower symmetry was looked for, except any that an order of spins or orbitals brings, so the crystal may be unstable against one.", "The values with spin–orbit coupling rest on a further run, with no atom moved and the spins started along c. All the others leave it out.", "The hull is built from a list of measured and predicted phases of these elements, in the same method. Most of those were relaxed by a learned potential and then loosely by DFT, which in a few left the potential's cell as it was.", "In our tests the cohesive energies of 22 transition metals missed by 0.4 eV per atom on average, and a compound carries its elements' errors in proportion.", "The states at the Fermi level are averaged over about 0.1 eV.", "A label such as Ir1 counts that element's sites, in the structure's order.", "The formation energy is relative to hcp Y (ferromagnetic in r²SCAN, unlike the real metal; the moments lower that metal by about 40 meV per Y atom), ferromagnetic fcc Ni, fcc Ir and diamond Ge.", "Our list of phases has no other structure of this formula, so none was compared.", "r²SCAN can give a metal moments that are too large, or that the real one lacks, and can choose the wrong order."], "caution": "Some of these results are doubtful; see the notes after them.", "structure": {"cell": {"a": 4.147, "c": 10.143}, "sites": [["Y", "2g", 0, 0.5, 0.2512], ["Ni", "1a", 0, 0, 0], ["Ir", "1b", 0.5, 0.5, 0], ["Ir", "2g", 0, 0.5, 0.6322], ["Ge", "1c", 0.5, 0.5, 0.5], ["Ge", "1d", 0, 0, 0.5], ["Ge", "2g", 0, 0.5, 0.8704]], "relaxed_in": "r²SCAN", "before_relaxation": {"source": "a calculated one from the Alexandria database", "space_group": "P-4m2", "cell": {"a": 4.184, "c": 10.214}, "sites": [["Y", "2g", 0, 0.5, 0.2515], ["Ni", "1a", 0, 0, 0], ["Ir", "1b", 0.5, 0.5, 0], ["Ir", "2g", 0, 0.5, 0.6319], ["Ge", "1c", 0.5, 0.5, 0.5], ["Ge", "1d", 0, 0, 0.5], ["Ge", "2g", 0, 0.5, 0.8705]]}}, "values": {"formation_energy_eV_per_atom": -0.766, "energy_above_hull_meV_per_atom": 61, "cohesive_energy_eV_per_atom": 5.74, "band_gap_eV": 0.0, "states_at_fermi_level_per_eV_per_atom": 0.45, "unenhanced_sommerfeld_coefficient_mJ_per_K2_per_mol_of_atoms": 1.07, "density_g_per_cm3": 10.51, "volume_Å3_per_atom": 17.44, "magnetic_order": "ferromagnetic", "kind_of_order_is_decided_in_this_method": false, "net_moment_μB_per_formula_unit": 0.51, "formation_energy_with_spin_orbit_eV_per_atom": -0.759, "band_gap_with_spin_orbit_eV": 0.0, "states_at_fermi_level_with_spin_orbit_per_eV_per_atom": 0.47, "dimensions_of_bonding": 3, "is_polar": false, "nearest_neighbours_Å": {"Ir–Ge": 2.42, "Ni–Ge": 2.45, "Y–Ir": 3.16}, "neighbours": {"Y": "6 Ir (4 at 3.16 and 2 at 3.29 Å), 8 Ge (4 at 3.18 and 4 at 3.27 Å) and 2 Ni at 3.29 Å [1 more Ge at 3.86 Å]", "Ni": "4 Ge at 2.45 Å, 4 Ir at 2.93 Å and 4 Y at 3.29 Å", "Ir1": "4 Ge at 2.45 Å, 4 Ni at 2.93 Å and 4 Y at 3.29 Å", "Ir2": "5 Ge (1 at 2.42 and 4 at 2.47 Å) and 4 Y at 3.16 Å", "Ge1 and Ge2": "4 Ir at 2.47 Å, 4 Ge at 2.93 Å and 4 Y at 3.27 Å [distorted cuboctahedron]", "Ge3": "3 Ir (1 at 2.42 and 2 at 2.45 Å), 2 Ni at 2.45 Å and 4 Y at 3.18 Å"}, "shortest_distances_of_other_pairs_Å": {"Ir–Ir": 3.97}, "lowest_mixture_of_other_formulas": [{"formula": "YNiIrGe2", "space_group": "P4/nmm", "share_of_atoms": 0.5, "formation_energy_eV_per_atom": -0.812, "structure_is_by_analogy": true}, {"formula": "Y4Ir7Ge6", "space_group": "Im-3m", "share_of_atoms": 0.364, "formation_energy_eV_per_atom": -0.942, "structure_is_by_analogy": true}, {"formula": "Y2Ir3Ge5", "space_group": "Ibam", "share_of_atoms": 0.071, "formation_energy_eV_per_atom": -0.78, "structure_is_from": "the Materials Project"}, {"formula": "Ir4Ge5", "space_group": "P-4c2", "share_of_atoms": 0.064, "formation_energy_eV_per_atom": -0.355, "structure_is_from": "the Materials Project"}], "energy_above_that_mixture_meV_per_atom": 61}, "notes_on_the_results": {"notes": ["Another state ties with parallel spins, which are shown by convention.", "The magnetic order is undecided, since the lowest states are too close to rank with confidence."]}, "run_times": {"relaxation_and_ground_state": ["The learned potential PET-OMat, first guess at the structure, which DFT may not use (10 atoms): 12 s on 4 vCPUs (AMD EPYC).", "r²SCAN single point, 8 runs: from 9 s (10 atoms, 196 k-points, light settings) to 56 s (20 atoms, 98 k-points, spin-polarised, light settings) on 4 vCPUs (AMD EPYC), summing to 3.6 min.", "r²SCAN single point, 5 runs (spin-polarised): from 15 s (20 atoms, 108 k-points, light settings) to 61 s (40 atoms, 64 k-points, light settings) on 16 vCPUs (AMD EPYC), summing to 2.5 min.", "r²SCAN relaxation (10 atoms, 256 k-points, spin-polarised, 4 steps): 18 s on 16 vCPUs (AMD EPYC).", "r²SCAN single point, 2 runs (20 atoms, spin-polarised, light settings): 57 s (108 k-points) and 62 s (128 k-points) on 16 vCPUs (AMD EPYC).", "r²SCAN single point with band energies (10 atoms, 576 k-points, bands at 126 k-points, spin-polarised): 31 s on 16 vCPUs (AMD EPYC).", "r²SCAN single point with density of states (10 atoms, 147 k-points, 1,176-point k-mesh for the density of states, spin-polarised): 21 s on 16 vCPUs (AMD EPYC).", "r²SCAN+SOC single point with density of states (10 atoms, 147 k-points, 1,176-point k-mesh for the density of states): 51 s on 16 vCPUs (AMD EPYC).", "Together these used 2.0 vCPU-hours."]}}